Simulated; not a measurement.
{"formula": "NbSnSb", "space_group": "Fmmm", "property": "plasma frequency and Fermi velocity", "method": {"name": "r²SCAN", "program": "The DFT code and BoltzTraP2 26.3.1", "known_error": "In our tests on 28 metals, its plasma frequencies missed the measured ones by 13% in the median and were mostly too high, most of all in the magnets Fe and FeSn, at 1.7 and 2.6 times the measured."}, "notes": ["BoltzTraP2 interpolated the bands from 729 irreducible k-points. The sums over the Fermi surface are at 300 K, without spin–orbit coupling. The plasma frequency is Drude's, unscreened. All electrons are taken to have one mean free path λ, which isn't calculated. Correlations that make electrons heavier are left out.", "The remaining notes are on the crystal's structure and ground state.", "r²SCAN puts grey tin, the reference for Sn, about 0.1 eV per atom too far below white tin, the metal (against the real difference in Mehl et al., arXiv:2010.07168). So a metal's formation energy can be about 0.1 eV too high for each Sn atom, as our fit to measured intermetallics also finds, with a wide scatter. That changes its energy above the hull only where elemental Sn is a competing phase."], "caution": "The crystal's structure or ground state is in some doubt; see the notes after the results.", "structure": {"cell": {"a": 5.711, "b": 9.456, "c": 9.831}, "sites": [["Nb", "8f", 0.25, 0.25, 0.25], ["Sn", "8h", 0, 0.1539, 0], ["Sb", "8i", 0, 0, 0.3507]], "relaxed_in": "r²SCAN", "starting_structure": "a calculated one from the Materials Project"}, "values": {"plasma_frequency_eV": 2.86, "rms_fermi_velocity_1e5_m_per_s": 4.6, "resistivity_times_mean_free_path_1e-16_ohm_m2": 29.9, "lowest_plasma_frequency_eV": 2.65, "highest_plasma_frequency_eV": 3.2, "resistivity_times_mean_free_path_along_best_axis_1e-16_ohm_m2": 23.9, "resistivity_times_mean_free_path_along_worst_axis_1e-16_ohm_m2": 35.0}, "ground_state": {"method": "r²SCAN", "program": "dft", "energy_above_hull_meV_per_atom": 36, "magnetic_order": "none"}, "notes_on_the_results": {"notes": ["The plasma frequency is 3.20 eV along b, 2.68 along a and 2.65 along c, with a root mean square of 2.86. On their own k-mesh, these sums have 0.33 states per eV and atom at the Fermi level.", "The resistivity times λ is 23.9 × 10⁻¹⁶ Ω m² along b, 33.3 along a and 35.0 along c, with a harmonic mean of 29.9.", "The remaining notes are on the crystal's structure and ground state.", "Another structure of this formula, one from Alexandria in space group Fddd, lies 16 meV per atom below the crystal."]}, "run_times": {"this_property": ["r²SCAN single point with band energies (6 atoms, 7×7×7 k-mesh, bands at 106 k-points): 20 s on 4 vCPUs (AMD EPYC).", "r²SCAN single point with band energies, 4 runs (6 atoms, 7×7×7 k-mesh): from 10 s (bands at 320 k-points) to 15 s (bands at 729 k-points) on 16 vCPUs (AMD EPYC), summing to 47 s.", "BoltzTraP2, band interpolation and Boltzmann transport, 3 runs (6 atoms, 4 bands): from 4 s (106 irreducible k-points) to 5 s (729 irreducible k-points) on 4 vCPUs (Intel Xeon), summing to 14 s.", "Together these used 15 vCPU-minutes."]}}